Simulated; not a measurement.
{"formula": "LaCuOS", "space_group": "P4/nmm", "property": "point defect", "of": {"defect": "La vacancy"}, "method": {"name": "r²SCAN supercell at one k-point, searched from several starting structures in PBEsol, corrected for its size, and set against HSE06's band edges", "program": "VASP 6.6.1, with our DFT code for the band edges and the permittivity, and pydefect 0.10.1 for the correction"}, "notes": ["Charges from +1 to −3 were calculated, in a supercell of 64 atoms whose images lie 11.3 Å apart. There, at one mean-value k-point, away from Γ, VASP relaxed 19 defect structures with PBEsol, and then, with r²SCAN, the best at each charge that the defect held. A relaxation stops, often at its first step in the second functional, once it is predicted to gain under 4 meV more in the first or 8 meV in the second, and that gain is counted. One that runs out of steps may have up to 50 meV left. The size correction (after Kumagai and Oba) uses a static permittivity of 17 to 23 by axis.", "At a charge of −1 or above, the vacancy's holes can bond the anions around it in many ways. So further starting structures brought those anions together, or moved one towards the empty site. The most promising new structures, if any, were also relaxed in r²SCAN, and count where it finds them clearly lower. A still lower one isn't ruled out. Much of the conduction-band bottom lies on La, whose 4f levels r²SCAN misplaces, so the defect's levels are less sure than usual.", "The remaining notes are on the crystal's structure and ground state.", "r²SCAN puts Cu's and Ag's filled d levels too high, so such a compound's gap is typically 0.6 to 1.1 eV too narrow, and can close."], "caution": "Some of these results are doubtful; see the notes after them.", "values": {"host_band_gap_eV": 2.89, "stable_charges": [-2, -3], "further_charges_may_be_stable": true, "transition_levels": [{"charges": "-2/-3", "above_valence_band_eV": null, "below_conduction_band_eV": null}], "formation_energy_with_fermi_level_at_valence_band_top_eV": {"-2": null, "-3": 5.33}, "formation_energy_with_fermi_level_in_mid_gap_eV": 0.99, "growth_for_these_energies": {"favours_the_defect": "most", "chemical_potentials_from_elements_at_0_K_eV": {"La": -6.19}, "in_equilibrium_with": ["solid Cu₃S₂ (structure by analogy)", "solid CuS from the Materials Project", "solid La₂O₂(SO₄) from the Materials Project"]}, "opposite_growth": {"chemical_potentials_from_elements_at_0_K_eV": {"La": -5.21}, "in_equilibrium_with": ["elemental Cu", "solid La₂O₂S from the Materials Project", "solid La₃CuO₂S₃ from the Materials Project"], "adds_to_formation_energy_eV": 0.97}}, "structure": {"origin_choice": 2, "cell": {"a": 3.98, "c": 8.536}, "sites": [["La", "2c", 0.25, 0.25, 0.3515], ["Cu", "2a", 0.75, 0.25, 0], ["O", "2b", 0.75, 0.25, 0.5], ["S", "2c", 0.25, 0.25, 0.8419]], "relaxed_in": "r²SCAN", "starting_structure": "a measured one from the Crystallography Open Database"}, "ground_state": {"method": "r²SCAN", "program": "our DFT code", "energy_above_hull_meV_per_atom": 0, "magnetic_order": "none"}, "notes_on_the_results": {"notes": ["Aligned by the mean electrostatic potential, HSE06's valence-band top lies 0.67 eV below r²SCAN's, and its conduction-band bottom 0.27 eV above r²SCAN's, whose gap is 1.96 eV with the supercell's settings. Unless it is said below, a deep level stays put while those edges move, so its depth changes by that edge's shift.", "The level (−2/−3) isn't settled: at a charge of −2, no state was found that holds its hole, but with a calculated band mass of 1.2 free-electron masses that would be bound too tightly for a hydrogen-like model. It isn't known whether the defect can turn positive.", "At a charge of −3, its 4 nearest O (at first 2.36 Å away) move about 0.2 Å outwards.", "These further numbers aren't settled. With a calculated band mass of 1.2 free-electron masses, a hydrogen-like model would bind the hole at a charge of −2 by roughly 0.36 eV, though it doesn't hold for so tight an orbit.", "Whether a charge more positive than −2 is stable isn't known, since that turns on an energy that this method can't give.", "These numbers aren't settled, and are only for information. With the Fermi level at the valence-band top, the formation energy came out at 8.11 eV at a charge of +1, 4.88 eV or less at 0, 4.92 eV or less at −1 and 5.08 eV or less at −2. A bound isn't a run's energy, but that of the next charge with a weakly bound carrier added.", "O₂ is taken as no richer than at 1000 K and 1 bar, and all else is at 0 K. With the Fermi level less than 1.12 eV below the conduction-band bottom its energy is below zero, so it would form until it had pushed the Fermi level back.", "The size correction reaches 2.0 eV, so the energy at a charge of −3 is less sure. HSE06 often makes so wide a gap too narrow, by a few tenths of an eV or, in the widest, by over 2 eV, so levels may lie further from one edge or both than is given, and one just inside the true gap may be missed. The edges' error also passes into the formation energies of charged states, and of those with a shallow or localised carrier."], "on_the_method": {"known_error": "This sort of defect wasn't checked systematically, but donors' levels deeper than 0.1 eV were 0.4 eV from measured ones on average, and anion vacancies' 0.6 eV; formation energies were 0.5 eV off for Schottky and Frenkel pairs, nearly all in halides, and a like calculation of neutral oxygen vacancies was 0.8 eV off."}}, "run_times": {"this_property": ["Our DFT code, r²SCAN single point (8 atoms, 64 k-points): 6 s on 4 vCPUs (AMD EPYC).", "Our DFT code, HSE06 single point (8 atoms, 64 k-points): 16 s on 16 vCPUs (AMD EPYC).", "Our DFT code, r²SCAN single point with band energies (8 atoms, 128 k-points, bands at 4 k-points): 6 s on 4 vCPUs (AMD EPYC).", "Our DFT code, r²SCAN DFPT Γ-point phonons, permittivity and Born charges with their ground state (8 atoms, 100 k-points, further k-points of its own for the field's response): 33 s on 16 vCPUs (AMD EPYC).", "pydefect, finite-size charge corrections, 20 runs: 2 to 4 s each on 4 vCPUs (AMD EPYC), summing to 62 s.", "Its runs, timed or not, include those on the perfect crystal, and any on an element, but not those behind its hull of competing phases."]}}